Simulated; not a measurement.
{"formula": "BaCaAu2Al2", "space_group": "P-3m1", "property": "electric field gradients and quadrupole couplings", "method": {"name": "r²SCAN", "program": "dft", "known_error": "These runs use's own PAW data, which differ from the ground state's."}, "notes": ["The gradients are for atoms at rest. Vzz is the tensor's principal value of largest size. A coupling is the size of eQVzz/h, for the isotope's tabulated quadrupole moment Q (Stone, IAEA, INDC(NDS)-0833, 2021).", "Spin–orbit coupling is left out, which can move the gradients at and beside Au. In our tests it moved some heavy elements' by next to nothing, and Bi's in Bi₂Se₃ by over half."], "caution": "Some of these results are doubtful; see the notes after them.", "structure": {"cell": {"a": 4.593, "c": 8.298}, "sites": [["Ba", "1a", 0, 0, 0], ["Ca", "1b", 0, 0, 0.5], ["Au", "2d", "1/3", "2/3", 0.3035], ["Al", "2d", "1/3", "2/3", 0.6959]], "relaxed_in": "r²SCAN", "starting_structure": "a calculated one from the Alexandria database"}, "values": {"sites": {"Ba": {"Vzz_1e21_V_per_m2": -11.1, "asymmetry": 0.0, "isotope": "137Ba", "quadrupole_coupling_size_MHz": 63.4, "highest_NQR_line_MHz": 31.7}, "Ca": {"Vzz_1e21_V_per_m2": 0.76, "asymmetry": 0.0, "isotope": "43Ca", "quadrupole_coupling_size_MHz": 0.747, "highest_NQR_line_MHz": 0.16}, "Au": {"Vzz_1e21_V_per_m2": 22.3, "asymmetry": 0.0, "Vzz_axis": "along c", "isotope": "197Au", "quadrupole_coupling_size_MHz": 295, "highest_NQR_line_MHz": 147}, "Al": {"Vzz_1e21_V_per_m2": 3.55, "asymmetry": 0.0, "isotope": "27Al", "quadrupole_coupling_size_MHz": 12.6, "highest_NQR_line_MHz": 3.77}}}, "ground_state": {"method": "r²SCAN", "program": "dft", "energy_above_hull_meV_per_atom": 87, "magnetic_order": "none"}, "notes_on_the_results": {"notes": ["By Löwdin's projections in the DFT code, Au's d orbitals hold 9.60 electrons, and dxy + dx²−y² − (dxz + dyz)/2 − dz² is −0.05, with z along the axis of Vzz. These counts move charge from anions to cations, so they compare only between sites with like neighbours, and to about 0.03 electron. A positive imbalance makes Vzz more positive, but uneven p orbitals, which aren't counted, often outweigh it.", "The gradient at Au is less sure than the known error says. Those of linear gold(I) were 11 to 38% too small, and those of square-planar gold(III) up to 1.9 mm/s off, most of all where the measured one is near zero.", "At Ba, Ca and Al, a coarser mesh of k-points may change the gradient by up to a quarter, or by 0.04 × 10²¹ V/m² where it is small."]}, "run_times": {"this_property": ["r²SCAN single point with electric field gradients (6 atoms, 3,087 k-points): 50 s on 4 vCPUs (Intel Xeon).", "r²SCAN single point with electric field gradients on a coarser k-mesh as a check (6 atoms, 1,536 k-points): 53 s on 4 vCPUs (Intel Xeon).", "r²SCAN single point (6 atoms, 726 k-points): 13 s on 4 vCPUs (AMD EPYC).", "Together these used 7.7 vCPU-minutes."]}}